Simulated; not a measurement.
{"formula": "YIr2O6", "space_group": "P-31m", "property": "refractive index and optical absorption", "method": {"name": "r²SCAN by independent particles, moved to HSE06's gap, without excitons, local fields, phonons or spin–orbit coupling", "program": "The DFT code (and the DFT code for the ground state's spin–orbit coupling)", "known_error": "In our test on PbTe, whose gap spin–orbit coupling nearly closes, this method falsely made it a solar cell of 28% efficiency."}, "notes": ["In a magnet one shift for all transitions is crude, and those within an ion's own shell, which colour many such crystals, are missing. If p, d or f levels of Ir form a band edge, spin–orbit coupling mixes them, which can brighten a weak or forbidden transition, though not one that parity forbids, and can shrink the spread between polarisations.", "Spin–orbit coupling, which is left out, may change the gap and this spectrum.", "The onsets share the error of HSE06's gap. In our one test on a magnet of a 4d or 5d metal HSE06's gap was about 2 eV wider than the measured one, and in 44 magnetic insulators of 3d metals it missed by 0.7 eV on average.", "The remaining notes are on the crystal's structure and ground state.", "The ground state's two gaps alone don't show whether spin–orbit coupling has inverted the bands.", "With spin–orbit coupling a gap in r²SCAN is usually too narrow, unless the bands are inverted, so it needn't be nearer the real one than the gap without.", "The magnetic orders were compared without spin–orbit coupling, which is strong on Ir, and can change which is lowest.", "r²SCAN can choose the wrong magnetic order, or give one to a crystal that really has none."], "caution": "Some of these results are doubtful; see the notes after them.", "structure": {"cell": {"a": 5.205, "c": 4.779}, "sites": [["Y", "1a", 0, 0, 0], ["Ir", "2d", "1/3", "2/3", 0.5], ["O", "6k", 0.3583, 0, 0.2785]], "relaxed_in": "r²SCAN", "starting_structure": "a calculated one from the Alexandria database"}, "values": {"refractive_index_at_long_wavelengths": 3.85, "electronic_permittivity": 15.2, "refractive_index_at_589_nm": 1.19, "refractive_index_at_589_nm_by_polarisation": {"across c": 0.82, "along c": 1.92}, "birefringence_at_long_wavelengths": 1.331, "birefringence_at_589_nm": 1.093, "abbe_number": null, "onset_of_direct_absorption_at_1_per_μm_eV": 0.89, "onset_above_band_gap_eV": 0.08, "onset_of_direct_absorption_at_10_per_μm_eV": 1.0, "direct_absorption_at_589_nm_per_μm": 15, "efficiency_of_an_ideal_solar_cell_0.5_μm_thick_by_direct_absorption_percent": 23.1}, "ground_state": {"method": "r²SCAN", "program": "The DFT code, and the DFT code for spin–orbit coupling, in r²SCAN's locally collinear form", "energy_above_hull_meV_per_atom": 70, "magnetic_order": "antiferromagnetic"}, "notes_on_the_results": {"notes": ["Spin–orbit coupling takes much of r²SCAN's gap, so this spectrum, which lacks it, may be far from the real one.", "Every transition is moved up by 0.43 eV, which makes the least direct gap 0.89 eV, as in HSE06. The band gap in HSE06 is 0.81 eV, and without phonons nothing is absorbed between the two.", "The transition across r²SCAN's least direct gap is weak: its Kane energy 2|p|²/m is 0.04 eV, as a mean over polarisations (0.06 across c and 0.00 along c). No transition at that point up to 3.0 eV higher has a mean Kane energy of 1 eV.", "Some polarisation reaches 1 per μm at 0.89 eV, and at 0.98 eV all of them do, a spread of 0.09 eV. By axis, it is first reached at 0.89 eV across c and 0.98 eV along c.", "Up to 8 eV, the mean ε₂, smoothed, has 5 peaks, of which the lowest in energy and the most prominent are 47 at 1.1 eV, 1.3 at 2.1 eV, 4.7 at 4.2 eV and 7.8 at 7.6 eV.", "Light of 589 nm lies above the direct gap, so the index there is the real part of a complex one, which we haven't tested and which can change fast with the wavelength. The mean index rises by 1.1711 from 656 to 486 nm, for an Abbe number of 0.2, which doesn't count, since the crystal absorbs at or near those wavelengths.", "The mean indices, the absorption, its onsets and the efficiency are from n and k averaged over the three principal polarisations, whose permittivities are the eigenvalues of the complex tensor. The electronic permittivity is the mean of those eigenvalues in the static limit, and so needn't be the mean index squared. At 589 nm the three polarisations have indices of 0.82, 0.82 and 1.92, and coefficients 4πk/λ of 16, 16 and 12 per μm. Where the polarisations differ much, a real film or powder can be far from their mean, depending on its grains' size and orientation. Strong transitions at lower photon energies push at least one polarisation's ε₁ near or below zero there. Local fields and those transitions' lifetimes would move and weaken that resonance, so the values at this wavelength are only rough.", "Sunlight (AM1.5G) offers 53.8 mA/cm² above the band gap of 0.81 eV, of which a film 500 nm thick on a mirror, with no reflection at its front, absorbs 47.9 by direct transitions. With only the radiative loss of a perfect absorber with that gap, a film's efficiency would be 23.1%.", "At photon energies where a polarisation has a negative ε₁ and an ε₂ under 0.05, it reflects light and hardly absorbs it, so its k counts as zero in the absorption, the onsets and the efficiency.", "HSE06 can hold up moments and open a false gap in a compound of a 4d or 5d metal that is really a metal, as many ruthenates and molybdates are.", "The remaining notes are on the crystal's structure and ground state.", "Without a U, the gap in r²SCAN of a compound with moments on an open d shell can be several times too narrow.", "The two runs' gaps are 0.17 eV with the coupling and 0.37 eV without it.", "With spin–orbit coupling, Ir's spin density can point many ways within each atom, and r²SCAN has no unique form for that. The run with it takes the locally collinear form, which follows the spin's direction at each point. The gap and Ir's spin can depend strongly on that choice, and on the code. The projected form, which is the DFT code's default and takes only the spin along one axis, tends to give narrower gaps, and the multicollinear form wider ones. None is known to be the most accurate."]}, "run_times": {"this_property": ["HSE06 single point with band energies (18 atoms, 48 k-points, bands at 5 k-points, spin-polarised): 34 s on 16 vCPUs (AMD EPYC 9R45).", "PBEsol+U single point, 4 runs (18 atoms, 12 k-points, spin-polarised): 4 to 16 s each on 4 vCPUs (Intel Xeon), summing to 35 s.", "PBEsol+U search for the lowest filling of the orbitals (18 atoms, 12 k-points, spin-polarised, light settings): 17 s on 4 vCPUs (AMD EPYC 9R45).", "HSE06 single point with band energies (18 atoms, 48 k-points, bands at 5 k-points, spin-polarised): 3.0 min on 16 vCPUs (AMD EPYC).", "r²SCAN single point with independent-particle optics, 2 runs (18 atoms, 600 k-points, spin-polarised): 27 s (1 k-point for the optics, 51 empty bands) and 13 min (81 empty bands) on 16 vCPUs (AMD EPYC).", "Together these used 4.6 vCPU-hours."]}}